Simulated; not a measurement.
{"formula": "TlF3", "space_group": "Im-3", "property": "band gap", "method": {"name": "HSE06, without phonons or spin–orbit coupling, but for the values that name the coupling", "program": "dft", "known_error": "In our tests on 150 semiconductors to which it gave 1 to 4 eV, HSE06 missed the measured gap by 0.3 eV on average, and was up to about 1 eV too narrow in ionic ones."}, "notes": ["The change that spin–orbit coupling makes to the gap is from HSE06 made self-consistent with it."], "structure": {"cell": {"a": 8.243}, "sites": [["Tl", "8c", 0.25, 0.25, 0.25], ["F", "24g", 0, 0.188, 0.3008]], "relaxed_in": "r²SCAN", "starting_structure": "a calculated one from the Open Quantum Materials Database"}, "values": {"band_gap_eV": 3.29, "gap_type": "indirect, but nearly direct", "valence_top_at": "H", "conduction_bottom_at": "Γ", "least_direct_gap_eV": 3.31, "least_direct_gap_at": "Γ", "band_gap_with_spin_orbit_eV": 3.25, "least_direct_gap_with_spin_orbit_eV": 3.27}, "ground_state": {"method": "r²SCAN", "program": "dft", "energy_above_hull_meV_per_atom": 51, "band_gap_eV": 2.2, "band_gap_with_spin_orbit_eV": 2.16, "magnetic_order": "none"}, "notes_on_the_results": {"notes": ["The remaining notes are on the crystal's structure and ground state.", "The crystal lies 51 meV per atom above another structure of this formula, a measured one (COD 1523805) in space group Pnma."]}, "run_times": {"this_property": ["HSE06 single point (16 atoms, 32 k-points): 18 s on 16 vCPUs (Intel Xeon).", "HSE06 single point with band energies (16 atoms, 3×3×3 k-mesh, bands at 1 k-point): 11 s on 16 vCPUs (Intel Xeon).", "HSE06+SOC single point with band energies (16 atoms, 3×3×3 k-mesh, bands at 1 k-point): 54 s on 32 vCPUs (Intel Xeon).", "Together these used 37 vCPU-minutes."]}}